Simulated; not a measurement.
{"material": "amorphous SiO₂/largely crystalline HfO₂ with an oxide layer of 75% Mg and 25% B", "family": "dipole layers between amorphous silica and largely crystalline hafnia", "design": {"dopant": "Mg", "codopant": "B", "share": 25}, "added_cations_1e14_per_cm2": {"B": 1.81, "Mg": 5.44}, "method": "Learned potentials made this structure. NEP89 quenched the two films, and PET-MAD relaxed them, and then, with every mass set to 25 u, melted the middle of the stack at 5000 K, held it at 3200 K for 4.5 ps, cooled it to 1400 K in 9 ps and then to 100 K, and relaxed it. r²SCAN at 500 eV (PAW, Γ point, dipole correction) then relaxed it for up to 12 steps, towards 0.12 eV/Å. Atoms tagged 0 stayed where the potentials put them, and those tagged 2 moved as one body. The undoped stacks' and crystalline oxides' values were calculated beforehand in the DFT code, with the same PAW files. A threshold shift is the vacuum step of a blank, which is the same stack with a layer of HfO₂, less this stack's.", "check_against_measurements": "This method missed its check: for six elements, differences between mean shifts were 0.32 V off, where 0.25 was allowed and predicting no change gives 0.44. That supports a large change's direction, and not its size. The other quantities are unchecked.", "limits": "There is no silicon channel, gate metal or fixed charge, and the layer was put at the interface by hand. The potentials have no explicit long-range electrostatics. PET-MAD's energies favour large dipoles more than r²SCAN's do, so it probably exaggerates differences between layers. The slab's free faces can set its gap. The melt's height is fixed by an assumed volume for each oxide, which the added thickness mostly repeats.", "note": "This is one small glass. Its step scatters from glass to glass by 0.6 to 1.2 V, depending on the layer, so only the mean of many is a prediction. A state's shares are as the DFT code divides it among the atoms, and another division would give other shares.", "zero_of_the_shifts": "The blank only adds HfO₂ to HfO₂, which should shift nothing, yet its vacuum step lies 0.26 ± 0.05 V from that of the stack with no layer, for an unknown cause. So the zero of these shifts is unsure by about that much, and those from the blank were mostly more negative than the measured ones. This layer's mean shift is negative from the blank and positive from the stack with no layer, so the calculation doesn't show which way it moves a threshold.", "threshold_shift_of_all_cells_V": {"mean": -0.248, "standard_error": 0.075, "cells": 127, "mean_from_the_stack_with_no_layer": 0.017}, "r2SCAN": {"vacuum_step_hafnia_less_silica_eV": -1.325, "slab_gap_eV": 4.115, "highest_filled_state_shares": {"Si": 0.0, "O": 0.94, "Hf": 0.05, "Mg": 0.01, "B": 0.0}, "lowest_empty_state_shares": {"Si": 0.0, "O": 0.4, "Hf": 0.6, "Mg": 0.0, "B": 0.0}, "threshold_shift_V": -0.98, "largest_force_left_eV_per_angstrom": 0.114, "dopants": {"B": {"effective_coordination_number": 3.43, "oxygen_bond_angstrom": 1.436, "share_of_its_oxygens_on_Si": 0.43, "share_of_its_oxygens_on_Hf": 0.43}, "Mg": {"effective_coordination_number": 3.94, "oxygen_bond_angstrom": 2.015, "share_of_its_oxygens_on_Si": 0.6, "share_of_its_oxygens_on_Hf": 0.5}}, "Si_O_Si_bridges": 39, "oxygens_on_one_Si": 18, "O_O_bonds": 0}, "structure_from_the_learned_potentials": {"cell_angstrom": [10.5, 10.5, 28.0], "elements": "Si O Si Si Si O O Si O O Si O O O O O Si O Si O O O O Si O Si Si O O O O Si O O O Si Si Si O O O Si Si Si Si O Si O O O O O O Si O O Si O O O O O O O O O Si O O Si O O Hf Hf O O O O Hf O Hf O O O O O O O Hf O O O O Hf Hf O O O Hf Hf O O Hf Hf O O O Hf O O O O O O O Hf Hf O Hf O O O O O O O O Hf O Hf O Hf Hf O O Hf O Hf O Hf O Hf Hf O O Mg O O O Mg Mg O Mg B Mg O O O Mg O B", "tags": "00010100000110000111010101100011010000111011011010101100001101001110101121222121112211121121222212212221221122112221221111221112121121122122111111111111111111111", "positions_angstrom": [[4.517, 4.554, 6.065], [3.075, 4.313, 6.758], [4.161, 9.939, 6.082], [8.169, 10.447, 12.16], [8.043, 7.101, 6.148], [4.229, 0.555, 10.142], [4.951, 3.144, 5.409], [3.866, 0.668, 8.563], [1.1, 3.578, 8.425], [8.564, 9.489, 8.514], [5.426, 1.963, 6.426], [0.327, 8.544, 9.826], [10.259, 0.58, 10.268], [9.339, 2.092, 8.153], [1.422, 2.11, 6.318], [8.844, 5.83, 5.551], [1.598, 0.598, 6.898], [5.949, 1.663, 14.405], [3.908, 1.645, 11.361], [8.474, 9.352, 11.03], [9.036, 8.365, 6.21], [5.25, 8.41, 15.827], [6.899, 2.22, 6.991], [1.802, 7.538, 15.258], [2.257, 0.732, 8.377], [5.954, 7.579, 14.559], [9.624, 9.561, 9.857], [7.51, 6.721, 7.645], [4.508, 1.939, 7.779], [8.569, 0.456, 6.256], [9.064, 10.074, 13.436], [0.45, 5.664, 13.165], [5.689, 4.797, 7.172], [5.546, 6.012, 14.429], [2.621, 10.382, 5.863], [6.006, 6.187, 7.944], [9.541, 4.578, 6.267], [8.461, 1.982, 6.772], [5.3, 8.374, 13.31], [3.07, 5.852, 10.047], [9.497, 5.085, 13.623], [9.264, 9.726, 7.046], [1.03, 2.88, 13.737], [4.281, 5.531, 15.319], [1.624, 3.633, 6.872], [4.129, 0.452, 12.654], [9.291, 10.267, 15.024], [5.227, 0.574, 5.611], [6.545, 10.464, 12.364], [0.638, 4.596, 6.008], [2.214, 1.927, 14.198], [5.017, 7.252, 7.223], [0.843, 6.19, 11.707], [5.644, 1.228, 12.95], [9.304, 4.631, 7.9], [4.519, 5.859, 5.074], [5.155, 7.275, 5.597], [0.322, 10.137, 7.091], [0.624, 6.826, 14.349], [5.342, 2.334, 11.8], [6.736, 7.377, 5.213], [3.124, 6.646, 14.996], [4.384, 8.617, 5.176], [4.37, 9.854, 7.722], [8.6, 10.034, 18.061], [9.92, 3.304, 10.385], [9.889, 1.867, 11.199], [8.979, 3.137, 5.75], [5.44, 6.249, 9.482], [10.008, 3.449, 8.785], [2.75, 2.642, 11.107], [8.4, 1.497, 11.731], [3.656, 2.857, 21.406], [1.809, 6.315, 18.654], [8.899, 1.446, 20.92], [3.658, 1.485, 22.88], [1.909, 3.975, 21.104], [5.998, 10.47, 17.65], [0.157, 2.861, 21.401], [0.01, 5.224, 18.68], [5.4, 1.489, 18.792], [1.316, 7.463, 16.831], [5.404, 1.447, 20.92], [3.654, 6.745, 22.851], [4.726, 5.651, 16.899], [0.182, 0.07, 19.182], [7.202, 2.187, 19.348], [1.911, 9.232, 21.092], [5.311, 6.241, 18.795], [6.989, 5.405, 18.966], [7.156, 4.306, 22.924], [1.819, 9.969, 17.462], [3.653, 4.303, 22.926], [0.16, 8.115, 21.372], [5.404, 5.453, 22.49], [8.905, 3.972, 21.109], [8.725, 7.525, 17.569], [3.662, 9.541, 22.91], [8.909, 0.191, 22.498], [10.43, 8.996, 17.817], [5.404, 3.973, 21.114], [0.158, 4.305, 22.919], [7.159, 8.112, 21.376], [3.605, 3.802, 17.383], [0.156, 6.745, 22.844], [5.402, 6.7, 20.898], [3.632, 2.577, 19.167], [7.331, 8.892, 16.922], [5.414, 9.23, 21.095], [1.909, 6.705, 20.894], [9.682, 8.876, 15.757], [8.102, 3.474, 14.814], [7.154, 1.487, 22.881], [0.161, 9.543, 22.91], [0.158, 1.486, 22.871], [9.03, 1.336, 18.853], [3.66, 8.113, 21.374], [7.154, 6.745, 22.852], [7.165, 2.228, 15.932], [3.47, 7.782, 18.91], [1.884, 4.832, 17.118], [3.796, 0.097, 19.049], [8.9, 6.702, 20.895], [7.163, 9.542, 22.915], [8.875, 2.465, 17.201], [1.968, 2.192, 17.11], [2.14, 9.053, 14.752], [1.908, 5.453, 22.483], [3.808, 4.018, 15.313], [7.154, 2.859, 21.407], [0.226, 2.59, 19.143], [4.244, 9.27, 17.629], [8.906, 5.453, 22.485], [7.489, 7.727, 15.037], [6.012, 8.082, 18.282], [5.411, 0.191, 22.499], [1.912, 1.449, 20.918], [0.126, 3.79, 17.271], [8.909, 9.23, 21.093], [1.912, 0.191, 22.496], [3.883, 0.092, 16.015], [1.934, 1.052, 18.862], [1.997, 0.62, 15.676], [3.528, 5.149, 19.027], [1.521, 4.359, 13.155], [8.784, 6.091, 18.939], [7.84, 0.237, 15.636], [0.059, 3.332, 14.981], [9.442, 5.016, 16.088], [5.026, 9.154, 11.544], [2.15, 4.497, 11.122], [0.373, 7.794, 19.292], [4.088, 9.467, 14.433], [4.18, 6.66, 10.003], [9.235, 6.897, 15.581], [3.962, 7.926, 10.514], [10.494, 0.711, 15.441], [0.262, 2.131, 12.517], [1.744, 7.432, 10.469], [5.533, 2.746, 17.175], [9.316, 4.233, 14.842]]}, "structure_after_r2SCAN": {"cell_angstrom": [10.5, 10.5, 28.0], "elements": "Si O Si Si Si O O Si O O Si O O O O O Si O Si O O O O Si O Si Si O O O O Si O O O Si Si Si O O O Si Si Si Si O Si O O O O O O Si O O Si O O O O O O O O O Si O O Si O O Hf Hf O O O O Hf O Hf O O O O O O O Hf O O O O Hf Hf O O O Hf Hf O O Hf Hf O O O Hf O O O O O O O Hf Hf O Hf O O O O O O O O Hf O Hf O Hf Hf O O Hf O Hf O Hf O Hf Hf O O Mg O O O Mg Mg O Mg B Mg O O O Mg O B", "tags": "00010100000110000111010101100011010000111011011010101100001101001110101121222121112211121121222212212221221122112221221111221112121121122122111111111111111111111", "positions_angstrom": [[4.517, 4.554, 6.065], [3.075, 4.313, 6.758], [4.161, 9.939, 6.082], [8.146, 10.319, 12.113], [8.043, 7.101, 6.148], [4.254, 0.498, 10.12], [4.951, 3.144, 5.409], [3.866, 0.668, 8.563], [1.1, 3.578, 8.425], [8.564, 9.489, 8.514], [5.426, 1.963, 6.426], [0.301, 8.425, 9.796], [10.257, 0.48, 10.226], [9.339, 2.092, 8.153], [1.422, 2.11, 6.318], [8.844, 5.83, 5.551], [1.598, 0.598, 6.898], [5.938, 1.41, 14.405], [3.876, 1.524, 11.371], [8.462, 9.23, 10.984], [9.036, 8.365, 6.21], [5.235, 8.147, 15.746], [6.899, 2.22, 6.991], [1.809, 7.289, 15.187], [2.257, 0.732, 8.377], [5.956, 7.341, 14.475], [9.621, 9.47, 9.839], [7.51, 6.721, 7.645], [4.508, 1.939, 7.779], [8.569, 0.456, 6.256], [9.027, 9.899, 13.376], [0.439, 5.448, 13.1], [5.689, 4.797, 7.172], [5.536, 5.775, 14.338], [2.621, 10.382, 5.863], [6.006, 6.187, 7.944], [9.541, 4.578, 6.267], [8.461, 1.982, 6.772], [5.324, 8.17, 13.231], [3.08, 5.72, 9.995], [9.503, 4.844, 13.56], [9.264, 9.726, 7.046], [1.053, 2.679, 13.684], [4.282, 5.28, 15.241], [1.624, 3.633, 6.872], [4.106, 0.279, 12.609], [9.29, 10.037, 14.965], [5.227, 0.574, 5.611], [6.517, 10.334, 12.288], [0.638, 4.596, 6.008], [2.228, 1.705, 14.124], [5.017, 7.252, 7.223], [0.834, 5.982, 11.638], [5.611, 1.062, 12.935], [9.304, 4.631, 7.9], [4.519, 5.859, 5.074], [5.155, 7.275, 5.597], [0.322, 10.137, 7.091], [0.615, 6.607, 14.276], [5.283, 2.23, 11.858], [6.736, 7.377, 5.213], [3.115, 6.38, 14.906], [4.384, 8.617, 5.176], [4.37, 9.854, 7.722], [8.603, 9.766, 17.993], [9.911, 3.22, 10.376], [9.873, 1.758, 11.158], [8.979, 3.137, 5.75], [5.441, 6.222, 9.474], [10.008, 3.449, 8.785], [2.709, 2.5, 11.078], [8.382, 1.371, 11.682], [3.653, 2.528, 21.333], [1.814, 6.024, 18.583], [8.896, 1.117, 20.848], [3.655, 1.155, 22.808], [1.906, 3.646, 21.031], [5.993, 10.186, 17.593], [0.154, 2.531, 21.329], [0.008, 4.938, 18.61], [5.391, 1.206, 18.719], [1.327, 7.203, 16.757], [5.402, 1.117, 20.847], [3.651, 6.415, 22.778], [4.72, 5.404, 16.817], [0.183, -0.224, 19.126], [7.204, 1.883, 19.269], [1.908, 8.902, 21.019], [5.314, 5.957, 18.717], [6.995, 5.13, 18.865], [7.154, 3.976, 22.852], [1.796, 9.722, 17.371], [3.65, 3.973, 22.854], [0.157, 7.786, 21.3], [5.402, 5.124, 22.417], [8.902, 3.643, 21.037], [8.729, 7.264, 17.491], [3.659, 9.212, 22.838], [8.906, -0.139, 22.425], [10.436, 8.725, 17.761], [5.401, 3.643, 21.041], [0.156, 3.976, 22.846], [7.156, 7.782, 21.304], [3.602, 3.524, 17.303], [0.153, 6.415, 22.771], [5.399, 6.37, 20.825], [3.62, 2.286, 19.091], [7.331, 8.638, 16.859], [5.411, 8.9, 21.022], [1.906, 6.375, 20.821], [9.68, 8.64, 15.686], [8.114, 3.211, 14.739], [7.151, 1.158, 22.809], [0.158, 9.213, 22.838], [0.156, 1.157, 22.798], [9.038, 1.054, 18.788], [3.658, 7.783, 21.301], [7.151, 6.416, 22.78], [7.185, 1.991, 15.891], [3.464, 7.494, 18.853], [1.883, 4.567, 17.047], [3.784, -0.189, 18.966], [8.898, 6.372, 20.822], [7.16, 9.212, 22.843], [8.888, 2.191, 17.137], [1.971, 1.929, 17.032], [2.154, 8.799, 14.682], [1.905, 5.124, 22.41], [3.825, 3.759, 15.236], [7.151, 2.529, 21.334], [0.236, 2.292, 19.07], [4.238, 8.985, 17.564], [8.903, 5.123, 22.412], [7.487, 7.487, 14.962], [6.004, 7.798, 18.202], [5.409, -0.139, 22.426], [1.909, 1.119, 20.846], [0.128, 3.518, 17.196], [8.906, 8.9, 21.02], [1.909, -0.139, 22.423], [3.88, -0.163, 15.966], [1.932, 0.77, 18.786], [2.001, 0.382, 15.6], [3.541, 4.853, 18.953], [1.535, 4.166, 13.11], [8.787, 5.82, 18.846], [7.846, -0.006, 15.597], [0.077, 3.101, 14.928], [9.431, 4.768, 16.024], [5.02, 9.023, 11.5], [2.186, 4.368, 11.09], [0.371, 7.499, 19.216], [4.107, 9.232, 14.388], [4.156, 6.57, 9.982], [9.226, 6.65, 15.524], [3.892, 7.824, 10.503], [10.509, 0.475, 15.346], [0.258, 1.959, 12.469], [1.716, 7.283, 10.425], [5.533, 2.48, 17.122], [9.316, 3.988, 14.782]]}, "run_times": ["melt and quench of 2 cells with the learned potential PET-MAD, 64 runs (161 atoms): 2,740 to 5,607 s each on 4 vCPUs (AMD EPYC, Intel Xeon).", "r²SCAN relaxation, 128 runs (161 atoms): 110 to 922 s each on 16 vCPUs (AMD EPYC, Intel Xeon).", "HSE06 single point, 4 runs (161 atoms): 529 to 701 s each on 16 vCPUs (AMD EPYC, Intel Xeon)."]}